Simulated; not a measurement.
{"material": "CuAl₂ on AlN(0001)", "family": "contacts to nitride semiconductors", "design": {"semiconductor": "AlN", "face": "(0001)", "contact": "CuAl2"}, "name": "CuAl₂ on AlN(0001)", "semiconductor": "AlN", "semiconductor_face": "(0001)", "contact": "CuAl2", "contact_structure": "relaxed from COD 9012196", "contact_space_group": "I4/mcm", "spin": "none, so any magnetic order is left out", "terminating_element": null, "segregated_element": null, "method": "Periodic cells of alternating semiconductor and contact, each with two interfaces and its own orientation of the contact, which takes the strain. The learned potential PET-MAD chose each cell's endings and arrangement. Our DFT code then relaxed all but the semiconductor's middle in r²SCAN (PAW, 480 eV). A barrier joins r²SCAN's Fermi level to the bulk's HSE06 band edges through the electrostatic potential in that middle, with spin–orbit coupling in the valence edge. It is the named face's, and the interface energy is the mean of that face's and the opposite one's. The interface energy is against the bulk semiconductor and the strained contact, whose strain energy is the learned potential's, at the chemical potentials given, which are in the middle of any range that is left free, and against the pure element for any added atoms. That with no reservoir has each cell at the potentials that favour it least, of those that the two crystals allow. A relaxation has settled once its forces are under 0.12 eV/Å and the next step promises under 0.03 eV, or once they are under 0.35 eV/Å and two steps have gained under 0.03 eV.", "check_against_measurements": {"summary": "This method failed its comparison with measurements on such contacts. Against published electron barriers of 13 contacts on GaN and AlN, it was 1.16 eV off (root mean square), though studies of n-type and p-type layers differ by more than that among themselves. Within one study, the difference between two contacts was 1.00 eV off, which is worse than the 0.42 eV of predicting none. AlGaN₂, BN, most compounds and interface energies are unchecked. That comparison came before the search was made to favour stoichiometric faces, and a rerun of most of its cases was still worse than predicting none. The calculated gaps of GaN and AlN are 3.15 and 5.61 eV, against a measured 3.43 (Liu et al., MRS Proceedings) and 6.02 (Physical Review B 82, 075208, 2010). So these values are this method's, and aren't known to be a real contact's.", "properties": {}}, "notes": ["on this polar face the barrier is rough, as the potential's slope in the semiconductor's middle is followed in a straight line to the face", "every interface is clean and at 0 K; the search lets the outer 3 to 4 Å of each crystal mix, which for a reactive metal can take up most or all of the contact, as that may be only 11 Å thick", "the search is short and can miss the lowest arrangement, and the barriers have no image lowering or band bending", "the k-mesh is shifted to leave out the zone's centre, so states at a band's very edge aren't sampled; a negative barrier means that the Fermi level lies in the band, and its size is rough", "VASP supplied the band edges' small steps from the k-mesh to the true extrema, and the spin–orbit shift", "in choosing the cells, any more or less N than a stoichiometric face has was priced at whichever end of the semiconductor's range of chemical potentials favours it least", "the search could add or remove outer atoms, so the element that meets the contact needn't be the one that usually ends this face"], "electron_barrier_eV": 2.46, "hole_barrier_eV": 3.15, "hse06_band_gap_eV": 5.61, "interface_energy_J_per_m2": 1.48, "interface_energy_with_no_reservoir_J_per_m2": 1.53, "values_are": "means over the cells", "cells_without_a_result": 0, "barrier_standard_error_eV": 0.16, "barrier_standard_error_is": "from the 0.27 eV by which such a contact's cells usually scatter", "chemical_potentials_against_the_elements_eV": {"Al": -0.12, "N": -3.14, "Cu": -0.24}, "cells": [{"contact_face": "(110)", "contact_strains_percent": [-1.2, -3.1], "area_angstrom2": 58.5, "formula": "Al97Cu18N63", "electron_barrier_eV": 2.38, "hole_barrier_eV": 3.23, "interface_energy_J_per_m2": 1.49, "rough_electron_barrier_at_the_opposite_face_eV": 1.98, "k_mesh": [4, 4, 1], "largest_force_eV_per_angstrom": 0.046, "relaxation_settled": true, "thickest_mixed_layer_angstrom": 0.0, "contact_atoms": 52, "contact_atoms_over_3.6_angstrom_from_the_semiconductors": 34, "structure_from_the_learned_potential": {"lattice_angstrom": [[-1.553, 8.069, 0.0], [-6.212, -5.38, 0.0], [-2.152, 0.026, 35.292]], "species": ["Al", "Al", "Al", "Cu", "Cu", "Cu", "Cu", "Cu", "Cu", "Al", "Al", "Al", "Al", "Al", "Al", "Al", "N", "N", "N", "N", "N", "N", "N", "Al", "Al", "Al", "Al", "Al", "Al", "Al", "N", "N", "N", "N", "N", "N", "N", "Al", "Al", "Al", "Al", "Al", "Al", "Al", "N", "N", "N", "N", "N", "N", "N", "Al", "Al", "Al", "Al", "Al", "Al", "Al", "N", "N", "N", "N", "N", "N", "N", "Al", "Al", "Al", "Al", "Al", "Al", "Al", "N", "N", "N", "N", "N", "N", "N", "Al", "Al", "Al", "Al", "Al", "Al", "Al", "N", "N", "N", "N", "N", "N", "N", "Al", "Al", "Al", "Al", "Al", "Al", "Al", "N", "N", "N", "N", "N", "N", "N", "Al", "Al", "Al", "Al", "Al", "Al", "Al", "N", "N", "N", "N", "N", "N", "N", "Al", "Al", "Al", "Al", "Al", "Al", "Al", "N", "N", "N", "N", "N", "N", "N", "Al", "Al", "Al", "Al", "Al", "Al", "Al", "Al", "Al", "Cu", "Cu", "Cu", "Cu", "Al", "Cu", "Cu", "Al", "Al", "Al", "Al", "Al", "Al", "Al", "Al", "Al", "Al", "Al", "Al", "Cu", "Cu", "Cu", "Cu", "Cu", "Cu", "Al", "Al", "Al", "Al", "Al", "Al", "Al", "Al", "Al"], "cartesian_positions_angstrom": [[-4.026, 1.667, -14.752], [-5.793, -2.687, -14.795], [-2.538, 6.478, -14.733], [-3.386, 3.791, -13.791], [-3.156, -2.158, -13.79], [-5.896, 3.724, -13.78], [-1.085, 4.411, -13.792], [-4.813, -0.454, -13.772], [-6.494, 1.427, -13.776], [-1.672, 2.527, -12.268], [-2.895, -0.039, -12.261], [-0.072, 0.189, -12.261], [-2.914, 5.51, -12.185], [-4.634, 2.45, -12.181], [-4.902, -2.597, -12.184], [-6.215, -0.012, -11.946], [-1.581, 2.689, -10.311], [-3.093, -0.026, -10.31], [-6.197, -5.362, -10.308], [-3.083, 5.382, -10.309], [-4.665, 2.663, -10.307], [-4.676, -2.673, -10.308], [-6.212, -0.002, -10.135], [-4.661, 4.481, -9.718], [-6.232, -3.577, -9.674], [-3.105, 1.768, -9.674], [-1.533, -0.888, -9.674], [-6.225, 1.822, -9.628], [-1.574, 4.454, -9.629], [-4.626, -0.902, -9.629], [-4.658, 4.481, -7.829], [-6.216, -3.583, -7.798], [-3.107, 1.787, -7.798], [-1.546, -0.897, -7.797], [-6.214, 1.804, -7.766], [-1.563, 4.474, -7.767], [-4.647, -0.903, -7.766], [-4.656, -2.699, -7.169], [-4.654, 2.694, -7.168], [-3.114, 5.38, -7.168], [-6.212, -0.002, -7.165], [-3.098, -0.002, -7.159], [-1.557, 2.683, -7.157], [-0.003, 0.006, -7.158], [-4.658, -2.695, -5.286], [-6.212, -0.001, -5.282], [-3.104, -0.0, -5.279], [-4.655, 2.692, -5.285], [-0.002, 0.001, -5.278], [-1.554, 2.686, -5.278], [-3.111, 5.38, -5.285], [-6.212, -3.587, -4.668], [-1.555, 4.483, -4.673], [-4.659, -0.899, -4.673], [-6.211, 1.793, -4.673], [-1.554, -0.897, -4.668], [-3.106, 1.792, -4.668], [-4.66, 4.482, -4.668], [-6.212, -3.586, -2.781], [-1.553, 4.483, -2.781], [-4.659, -0.897, -2.781], [-6.212, 1.793, -2.781], [-1.553, -0.897, -2.781], [-3.106, 1.793, -2.781], [-4.659, 4.483, -2.781], [-4.659, -2.69, -2.193], [-6.212, 0.0, -2.193], [-3.106, 0.0, -2.193], [-4.659, 2.69, -2.193], [0.0, 0.0, -2.193], [-1.553, 2.69, -2.193], [-3.106, 5.38, -2.193], [-4.659, -2.69, -0.294], [-6.212, 0.0, -0.294], [-3.106, 0.0, -0.294], [-4.659, 2.69, -0.294], [0.0, 0.0, -0.294], [-1.553, 2.69, -0.294], [-3.106, 5.38, -0.294], [-6.212, -3.586, 0.294], [-1.553, 4.483, 0.294], [-4.659, -0.897, 0.294], [-6.212, 1.793, 0.294], [-1.553, -0.897, 0.294], [-3.106, 1.793, 0.294], [-4.659, 4.483, 0.294], [-6.212, -3.586, 2.193], [-1.553, 4.483, 2.193], [-4.659, -0.897, 2.193], [-6.212, 1.793, 2.193], [-1.553, -0.897, 2.193], [-3.106, 1.793, 2.193], [-4.659, 4.483, 2.193], [-4.659, -2.69, 2.781], [-6.212, 0.0, 2.781], [-3.106, 0.0, 2.781], [-4.659, 2.69, 2.781], [0.0, 0.0, 2.781], [-1.553, 2.69, 2.781], [-3.106, 5.38, 2.781], [-4.659, -2.694, 4.689], [-6.215, 0.002, 4.696], [-3.107, 0.003, 4.692], [-4.659, 2.692, 4.694], [0.003, 0.002, 4.696], [-1.55, 2.69, 4.69], [-3.108, 5.377, 4.688], [-6.21, -3.582, 5.266], [-1.558, 4.482, 5.262], [-4.661, -0.902, 5.252], [-6.209, 1.795, 5.263], [-1.553, -0.9, 5.25], [-3.103, 1.799, 5.257], [-4.66, 4.486, 5.267], [-1.551, -0.9, 7.159], [-4.662, -0.906, 7.162], [-3.098, 1.804, 7.176], [-1.564, 4.48, 7.184], [-6.211, -3.58, 7.195], [-6.203, 1.797, 7.194], [-4.66, 4.489, 7.191], [-3.109, -0.0, 7.69], [-6.212, -0.013, 7.712], [-0.01, -0.001, 7.715], [-3.109, 5.389, 7.748], [-4.644, 2.7, 7.739], [-1.55, 2.695, 7.752], [-4.656, -2.686, 7.761], [-3.124, 0.003, 9.583], [-6.216, -0.022, 9.628], [-1.571, 8.053, 9.646], [-3.106, 5.411, 9.685], [-4.632, 2.694, 9.689], [-4.662, -2.692, 9.71], [-1.546, 2.693, 9.727], [-6.207, 1.779, 10.121], [-1.594, -0.858, 10.253], [-4.658, -0.875, 10.253], [-1.562, 4.524, 10.278], [-3.115, 1.746, 10.245], [-6.184, -3.629, 10.27], [-4.644, 4.485, 10.329], [-1.571, 2.695, 12.425], [-3.215, -1.803, 12.58], [-2.381, 0.453, 12.584], [-3.17, 4.466, 12.701], [-4.731, -0.019, 12.772], [-6.26, -4.446, 12.78], [-6.269, 1.793, 12.786], [-7.084, -0.455, 12.824], [-5.472, 4.027, 12.868], [-3.856, 2.214, 13.646], [-2.453, 6.746, 13.641], [-5.525, -2.238, 13.716], [-3.412, -0.423, 14.973], [-1.345, 1.35, 14.984], [-1.894, 4.0, 15.011], [-4.454, 4.976, 15.031], [-6.026, 0.421, 15.039], [-6.522, 3.146, 15.06], [-2.395, 6.723, 16.32], [-3.928, 2.243, 16.355], [-5.495, -2.252, 16.389], [-3.164, 4.494, 17.177], [-4.718, -0.01, 17.133], [-6.263, -4.498, 17.184], [-7.057, -0.444, 17.183], [-2.378, 0.443, 17.124], [-5.486, 4.031, 17.197], [-1.612, 2.686, 17.858], [-3.151, -1.784, 17.905], [-6.272, 1.782, 17.896], [-5.703, -0.86, 19.343], [-1.153, 0.076, 19.353], [-4.21, 3.508, 19.352], [-2.148, 5.419, 19.365], [-3.689, 0.918, 19.253], [-5.233, -3.56, 19.35]]}, "structure_relaxed_in_r2scan": {"lattice_angstrom": [[-1.553, 8.069, 0.0], [-6.212, -5.38, 0.0], [-2.044, -0.018, 35.45]], "species": ["Al", "Al", "Al", "Cu", "Cu", "Cu", "Cu", "Cu", "Cu", "Al", "Al", "Al", "Al", "Al", "Al", "Al", "N", "N", "N", "N", "N", "N", "N", "Al", "Al", "Al", "Al", "Al", "Al", "Al", "N", "N", "N", "N", "N", "N", "N", "Al", "Al", "Al", "Al", "Al", "Al", "Al", "N", "N", "N", "N", "N", "N", "N", "Al", "Al", "Al", "Al", "Al", "Al", "Al", "N", "N", "N", "N", "N", "N", "N", "Al", "Al", "Al", "Al", "Al", "Al", "Al", "N", "N", "N", "N", "N", "N", "N", "Al", "Al", "Al", "Al", "Al", "Al", "Al", "N", "N", "N", "N", "N", "N", "N", "Al", "Al", "Al", "Al", "Al", "Al", "Al", "N", "N", "N", "N", "N", "N", "N", "Al", "Al", "Al", "Al", "Al", "Al", "Al", "N", "N", "N", "N", "N", "N", "N", "Al", "Al", "Al", "Al", "Al", "Al", "Al", "N", "N", "N", "N", "N", "N", "N", "Al", "Al", "Al", "Al", "Al", "Al", "Al", "Al", "Al", "Cu", "Cu", "Cu", "Cu", "Al", "Cu", "Cu", "Al", "Al", "Al", "Al", "Al", "Al", "Al", "Al", "Al", "Al", "Al", "Al", "Cu", "Cu", "Cu", "Cu", "Cu", "Cu", "Al", "Al", "Al", "Al", "Al", "Al", "Al", "Al", "Al"], "cartesian_positions_angstrom": [[-4.259, 1.792, -14.882], [-5.668, -2.622, -14.882], [-2.574, 6.303, -14.883], [-3.394, 3.81, -13.79], [-3.176, -2.137, -13.769], [-5.909, 3.707, -13.778], [-1.06, 4.35, -13.8], [-4.78, -0.361, -13.765], [-6.632, 1.418, -13.714], [-1.67, 2.535, -12.206], [-2.891, -0.028, -12.189], [-0.09, 0.202, -12.165], [-2.826, 5.633, -12.214], [-4.629, 2.336, -12.202], [-5.009, -2.587, -12.201], [-6.199, -0.026, -11.926], [-1.584, 2.696, -10.247], [-3.094, -0.028, -10.24], [-6.192, -5.352, -10.222], [-3.073, 5.392, -10.31], [-4.66, 2.659, -10.303], [-4.68, -2.673, -10.3], [-6.212, -0.008, -10.097], [-4.655, 4.483, -9.766], [-6.228, -3.566, -9.661], [-3.11, 1.771, -9.667], [-1.531, -0.891, -9.664], [-6.214, 1.821, -9.63], [-1.581, 4.462, -9.628], [-4.626, -0.912, -9.626], [-4.657, 4.482, -7.826], [-6.214, -3.576, -7.76], [-3.109, 1.788, -7.764], [-1.546, -0.899, -7.762], [-6.207, 1.805, -7.742], [-1.566, 4.479, -7.741], [-4.647, -0.906, -7.74], [-4.65, -2.7, -7.175], [-4.652, 2.7, -7.177], [-3.118, 5.378, -7.175], [-6.211, -0.001, -7.174], [-3.099, -0.002, -7.164], [-1.558, 2.687, -7.162], [0.001, 0.006, -7.167], [-4.654, -2.696, -5.275], [-6.211, -0.001, -5.272], [-3.104, 0.002, -5.268], [-4.655, 2.696, -5.276], [-0.001, 0.001, -5.269], [-1.552, 2.688, -5.266], [-3.112, 5.379, -5.274], [-6.21, -3.587, -4.679], [-1.554, 4.484, -4.683], [-4.658, -0.899, -4.683], [-6.21, 1.794, -4.684], [-1.553, -0.897, -4.679], [-3.106, 1.794, -4.678], [-4.658, 4.482, -4.674], [-6.212, -3.586, -2.781], [-1.553, 4.483, -2.781], [-4.659, -0.897, -2.781], [-6.212, 1.793, -2.781], [-1.553, -0.897, -2.781], [-3.106, 1.793, -2.781], [-4.659, 4.483, -2.781], [-4.659, -2.69, -2.193], [-6.212, 0.0, -2.193], [-3.106, 0.0, -2.193], [-4.659, 2.69, -2.193], [0.0, 0.0, -2.193], [-1.553, 2.69, -2.193], [-3.106, 5.38, -2.193], [-4.659, -2.69, -0.294], [-6.212, 0.0, -0.294], [-3.106, 0.0, -0.294], [-4.659, 2.69, -0.294], [0.0, 0.0, -0.294], [-1.553, 2.69, -0.294], [-3.106, 5.38, -0.294], [-6.212, -3.586, 0.294], [-1.553, 4.483, 0.294], [-4.659, -0.897, 0.294], [-6.212, 1.793, 0.294], [-1.553, -0.897, 0.294], [-3.106, 1.793, 0.294], [-4.659, 4.483, 0.294], [-6.212, -3.586, 2.193], [-1.553, 4.483, 2.193], [-4.659, -0.897, 2.193], [-6.212, 1.793, 2.193], [-1.553, -0.897, 2.193], [-3.106, 1.793, 2.193], [-4.659, 4.483, 2.193], [-4.659, -2.69, 2.781], [-6.212, 0.0, 2.781], [-3.106, 0.0, 2.781], [-4.659, 2.69, 2.781], [0.0, 0.0, 2.781], [-1.553, 2.69, 2.781], [-3.106, 5.38, 2.781], [-4.662, -2.691, 4.676], [-6.218, 0.003, 4.683], [-3.11, 0.003, 4.679], [-4.661, 2.696, 4.682], [0.0, 0.003, 4.684], [-1.553, 2.693, 4.677], [-3.113, 5.379, 4.676], [-6.214, -3.58, 5.277], [-1.563, 4.484, 5.272], [-4.665, -0.901, 5.265], [-6.21, 1.797, 5.277], [-1.556, -0.898, 5.262], [-3.106, 1.8, 5.266], [-4.665, 4.489, 5.283], [-1.561, -0.898, 7.153], [-4.67, -0.907, 7.158], [-3.102, 1.806, 7.162], [-1.573, 4.483, 7.172], [-6.215, -3.576, 7.182], [-6.207, 1.8, 7.186], [-4.667, 4.495, 7.19], [-3.119, 0.004, 7.72], [-6.222, -0.014, 7.74], [-0.019, 0.004, 7.741], [-3.114, 5.392, 7.785], [-4.643, 2.704, 7.77], [-1.555, 2.697, 7.782], [-4.665, -2.684, 7.804], [-3.14, 0.008, 9.593], [-6.228, -0.017, 9.626], [-1.579, 8.055, 9.637], [-3.11, 5.415, 9.699], [-4.627, 2.699, 9.684], [-4.67, -2.689, 9.728], [-1.55, 2.693, 9.705], [-6.209, 1.786, 10.142], [-1.605, -0.843, 10.278], [-4.672, -0.86, 10.309], [-1.564, 4.516, 10.323], [-3.105, 1.748, 10.291], [-6.2, -3.634, 10.324], [-4.648, 4.482, 10.374], [-1.566, 2.689, 12.467], [-3.173, -1.813, 12.588], [-2.336, 0.434, 12.619], [-3.155, 4.439, 12.788], [-4.705, -0.039, 12.808], [-6.23, -4.433, 12.83], [-6.244, 1.787, 12.712], [-7.071, -0.468, 12.878], [-5.45, 4.027, 12.942], [-3.863, 2.178, 13.728], [-2.393, 6.741, 13.727], [-5.493, -2.232, 13.79], [-3.397, -0.443, 15.027], [-1.327, 1.32, 15.049], [-1.856, 3.974, 15.08], [-4.429, 4.955, 15.106], [-5.981, 0.419, 15.074], [-6.504, 3.105, 15.104], [-2.333, 6.697, 16.382], [-3.911, 2.203, 16.422], [-5.47, -2.279, 16.428], [-3.124, 4.454, 17.232], [-4.689, -0.045, 17.245], [-6.241, -4.513, 17.262], [-7.016, -0.474, 17.24], [-2.346, 0.409, 17.194], [-5.459, 3.999, 17.26], [-1.579, 2.661, 17.95], [-3.117, -1.824, 17.95], [-6.257, 1.758, 17.947], [-5.67, -0.894, 19.456], [-1.111, 0.02, 19.488], [-4.149, 3.494, 19.447], [-2.087, 5.388, 19.467], [-3.629, 0.866, 19.353], [-5.183, -3.586, 19.468]]}}, {"contact_face": "(101)", "contact_strains_percent": [3.5, -6.6], "area_angstrom2": 66.8, "formula": "Al114Cu22N72", "electron_barrier_eV": 2.53, "hole_barrier_eV": 3.08, "interface_energy_J_per_m2": 1.44, "rough_electron_barrier_at_the_opposite_face_eV": 1.81, "k_mesh": [4, 4, 1], "largest_force_eV_per_angstrom": 0.041, "relaxation_settled": true, "thickest_mixed_layer_angstrom": 0.0, "contact_atoms": 64, "contact_atoms_over_3.6_angstrom_from_the_semiconductors": 45, "structure_from_the_learned_potential": {"lattice_angstrom": [[-6.212, 0.0, 0.0], [3.106, -10.759, 0.0], [-0.595, -3.624, 36.675]], "species": ["Al", "Al", "Al", "Al", "Cu", "Cu", "Cu", "Cu", "Cu", "Al", "Al", "Al", "Al", "Al", "Al", "Al", "Al", "N", "N", "N", "N", "N", "N", "N", "N", "Al", "Al", "Al", "Al", "Al", "Al", "Al", "Al", "N", "N", "N", "N", "N", "N", "N", "N", "Al", "Al", "Al", "Al", "Al", "Al", "Al", "Al", "N", "N", "N", "N", "N", "N", "N", "N", "Al", "Al", "Al", "Al", "Al", "Al", "Al", "Al", "N", "N", "N", "N", "N", "N", "N", "N", "Al", "Al", "Al", "Al", "Al", "Al", "Al", "Al", "N", "N", "N", "N", "N", "N", "N", "N", "Al", "Al", "Al", "Al", "Al", "Al", "Al", "Al", "N", "N", "N", "N", "N", "N", "N", "N", "Al", "Al", "Al", "Al", "Al", "Al", "Al", "Al", "N", "N", "N", "N", "N", "N", "N", "N", "Al", "Al", "Al", "Al", "Al", "Al", "Al", "Al", "N", "N", "N", "N", "N", "N", "N", "N", "Al", "Al", "Al", "Al", "Al", "Al", "Al", "Al", "N", "N", "N", "N", "N", "N", "N", "N", "Al", "Al", "Al", "Al", "Al", "Al", "Al", "Al", "Cu", "Cu", "Cu", "Al", "Al", "Al", "Cu", "Cu", "Al", "Al", "Al", "Al", "Al", "Al", "Cu", "Cu", "Cu", "Al", "Al", "Al", "Al", "Al", "Al", "Cu", "Cu", "Cu", "Al", "Al", "Al", "Al", "Al", "Al", "Cu", "Cu", "Cu", "Al", "Al", "Al", "Al", "Al", "Al", "Cu", "Cu", "Cu", "Al", "Al", "Al"], "cartesian_positions_angstrom": [[2.338, -8.68, -14.773], [-3.683, -1.567, -14.436], [-0.704, -4.426, -14.543], [-1.857, -6.8, -14.034], [-1.65, -0.122, -13.846], [0.049, -1.967, -13.874], [-4.568, -3.981, -13.863], [1.711, -6.444, -13.846], [0.004, -8.657, -13.815], [-1.701, -2.627, -12.289], [0.042, -5.484, -12.264], [-3.006, -5.145, -12.264], [-6.081, -0.002, -12.157], [-0.234, -10.693, -12.146], [1.75, -8.25, -12.147], [-4.545, -2.445, -12.073], [-1.704, -8.438, -12.078], [0.011, -5.388, -10.371], [-1.554, -2.674, -10.346], [-3.095, -5.368, -10.349], [1.56, -8.085, -10.274], [-0.006, -10.752, -10.238], [-0.017, -0.019, -10.229], [-4.661, -2.677, -10.231], [-1.55, -8.091, -10.224], [-0.014, -3.587, -9.704], [-1.551, -6.281, -9.705], [1.57, -6.274, -9.707], [-3.093, -3.584, -9.676], [-1.564, -0.902, -9.656], [0.01, -8.966, -9.626], [-3.11, -8.987, -9.613], [-4.668, -0.883, -9.606], [-0.007, -3.594, -7.821], [1.556, -6.272, -7.823], [-1.549, -6.272, -7.82], [-3.101, -3.59, -7.803], [-1.559, -0.906, -7.776], [0.007, -8.964, -7.76], [-3.109, -8.967, -7.753], [-4.66, -0.896, -7.749], [0.001, -5.38, -7.183], [-3.102, -5.381, -7.18], [-4.662, -2.7, -7.174], [-1.552, -2.697, -7.166], [-1.551, -8.063, -7.163], [1.554, -8.059, -7.155], [-3.103, -0.001, -7.145], [-0.009, -0.005, -7.145], [-1.553, -8.065, -5.281], [-3.105, -5.382, -5.294], [-4.66, -2.697, -5.288], [1.553, -8.063, -5.277], [0.001, -5.381, -5.296], [-1.552, -2.695, -5.284], [-3.105, -0.001, -5.269], [-0.003, -0.002, -5.269], [-3.106, -8.964, -4.67], [1.554, -6.274, -4.671], [-0.0, -3.59, -4.672], [-0.0, -8.964, -4.669], [-1.552, -6.275, -4.673], [-3.106, -3.59, -4.673], [-4.66, -0.9, -4.67], [-1.554, -0.9, -4.666], [-3.106, -8.966, -2.781], [1.553, -6.276, -2.781], [0.0, -3.586, -2.781], [0.0, -8.966, -2.781], [-1.553, -6.276, -2.781], [-3.106, -3.586, -2.781], [-4.659, -0.897, -2.781], [-1.553, -0.897, -2.781], [-1.553, -8.069, -2.193], [-3.106, -5.38, -2.193], [-4.659, -2.69, -2.193], [1.553, -8.069, -2.193], [0.0, -5.38, -2.193], [-1.553, -2.69, -2.193], [-3.106, 0.0, -2.193], [0.0, 0.0, -2.193], [-1.553, -8.069, -0.294], [-3.106, -5.38, -0.294], [-4.659, -2.69, -0.294], [1.553, -8.069, -0.294], [0.0, -5.38, -0.294], [-1.553, -2.69, -0.294], [-3.106, 0.0, -0.294], [0.0, 0.0, -0.294], [-3.106, -8.966, 0.294], [1.553, -6.276, 0.294], [0.0, -3.586, 0.294], [0.0, -8.966, 0.294], [-1.553, -6.276, 0.294], [-3.106, -3.586, 0.294], [-4.659, -0.897, 0.294], [-1.553, -0.897, 0.294], [-3.106, -8.966, 2.193], [1.553, -6.276, 2.193], [0.0, -3.586, 2.193], [0.0, -8.966, 2.193], [-1.553, -6.276, 2.193], [-3.106, -3.586, 2.193], [-4.659, -0.897, 2.193], [-1.553, -0.897, 2.193], [-1.553, -8.069, 2.781], [-3.106, -5.38, 2.781], [-4.659, -2.69, 2.781], [1.553, -8.069, 2.781], [0.0, -5.38, 2.781], [-1.553, -2.69, 2.781], [-3.106, 0.0, 2.781], [0.0, 0.0, 2.781], [-1.553, -8.07, 4.694], [-3.107, -5.374, 4.685], [-4.657, -2.687, 4.692], [1.556, -8.069, 4.684], [-0.002, -5.374, 4.691], [-1.554, -2.689, 4.691], [-3.103, -0.004, 4.69], [-0.001, -0.005, 4.697], [-3.109, -8.971, 5.257], [1.554, -6.273, 5.249], [0.0, -3.577, 5.266], [0.006, -8.971, 5.252], [-1.558, -6.27, 5.252], [-3.106, -3.582, 5.269], [-4.654, -0.897, 5.272], [-1.556, -0.902, 5.274], [1.553, -6.272, 7.155], [-1.565, -6.271, 7.167], [0.014, -8.969, 7.163], [-3.11, -8.973, 7.177], [0.003, -3.572, 7.184], [-3.106, -3.581, 7.186], [-4.646, -0.89, 7.196], [-1.558, -0.904, 7.202], [-1.544, -8.075, 7.678], [0.001, -5.375, 7.703], [1.552, -8.055, 7.726], [-3.121, -5.371, 7.738], [0.0, -0.012, 7.739], [-4.652, -2.684, 7.765], [-1.556, -2.699, 7.775], [0.007, -10.747, 7.765], [-1.531, -8.088, 9.594], [-0.019, -5.394, 9.604], [1.561, -8.038, 9.653], [-3.13, -5.382, 9.67], [-0.006, -0.015, 9.667], [-4.651, -2.677, 9.694], [-1.552, -2.717, 9.716], [0.013, -10.715, 9.721], [-1.574, -6.296, 10.126], [-3.091, -8.965, 10.163], [0.02, -3.623, 10.259], [0.022, -8.909, 10.282], [1.516, -6.246, 10.299], [-4.658, -0.884, 10.294], [-1.554, -0.914, 10.276], [-3.127, -3.604, 10.365], [-1.731, -7.848, 12.275], [1.226, -4.366, 12.479], [0.621, -7.295, 12.706], [-3.247, -1.482, 12.743], [-0.914, -5.397, 12.732], [2.375, -9.01, 12.749], [-5.399, -0.276, 12.806], [-2.668, -3.796, 12.944], [-0.43, -2.491, 13.046], [-3.464, -6.175, 13.158], [-0.252, -9.567, 13.346], [-1.256, -0.182, 14.526], [-4.514, -3.5, 14.721], [-1.313, -7.236, 14.686], [0.722, -5.8, 14.78], [-2.392, -9.456, 14.788], [-2.308, -2.331, 14.898], [1.691, -8.063, 15.198], [-4.411, -0.867, 15.237], [-1.373, -4.509, 15.329], [-0.309, -9.361, 16.419], [-0.228, -2.195, 16.474], [-3.453, -5.802, 16.434], [-2.405, -8.014, 16.785], [-2.367, -0.85, 16.782], [0.739, -4.419, 16.869], [2.815, -10.234, 17.125], [-3.326, -3.089, 17.257], [-0.297, -6.627, 17.167], [1.754, -7.892, 18.318], [-4.484, -0.751, 18.356], [-1.263, -4.342, 18.508], [-2.332, -6.541, 18.72], [0.728, -10.142, 18.649], [0.795, -2.953, 18.837], [-1.343, -8.76, 19.055], [-1.419, -1.677, 19.075], [-4.301, -5.138, 19.127], [-0.158, -6.443, 20.218], [2.749, -10.09, 20.132], [-3.422, -2.936, 20.605], [-2.248, -5.188, 20.797], [0.713, -8.682, 20.615], [-5.435, -1.462, 20.812], [-3.451, -7.401, 20.84], [-3.433, -0.068, 20.817], [-0.126, -3.786, 21.09]]}, "structure_relaxed_in_r2scan": {"lattice_angstrom": [[-6.212, 0.0, 0.0], [3.106, -10.759, 0.0], [-0.616, -3.721, 36.67]], "species": ["Al", "Al", "Al", "Al", "Cu", "Cu", "Cu", "Cu", "Cu", "Al", "Al", "Al", "Al", "Al", "Al", "Al", "Al", "N", "N", "N", "N", "N", "N", "N", "N", "Al", "Al", "Al", "Al", "Al", "Al", "Al", "Al", "N", "N", "N", "N", "N", "N", "N", "N", "Al", "Al", "Al", "Al", "Al", "Al", "Al", "Al", "N", "N", "N", "N", "N", "N", "N", "N", "Al", "Al", "Al", "Al", "Al", "Al", "Al", "Al", "N", "N", "N", "N", "N", "N", "N", "N", "Al", "Al", "Al", "Al", "Al", "Al", "Al", "Al", "N", "N", "N", "N", "N", "N", "N", "N", "Al", "Al", "Al", "Al", "Al", "Al", "Al", "Al", "N", "N", "N", "N", "N", "N", "N", "N", "Al", "Al", "Al", "Al", "Al", "Al", "Al", "Al", "N", "N", "N", "N", "N", "N", "N", "N", "Al", "Al", "Al", "Al", "Al", "Al", "Al", "Al", "N", "N", "N", "N", "N", "N", "N", "N", "Al", "Al", "Al", "Al", "Al", "Al", "Al", "Al", "N", "N", "N", "N", "N", "N", "N", "N", "Al", "Al", "Al", "Al", "Al", "Al", "Al", "Al", "Cu", "Cu", "Cu", "Al", "Al", "Al", "Cu", "Cu", "Al", "Al", "Al", "Al", "Al", "Al", "Cu", "Cu", "Cu", "Al", "Al", "Al", "Al", "Al", "Al", "Cu", "Cu", "Cu", "Al", "Al", "Al", "Al", "Al", "Al", "Cu", "Cu", "Cu", "Al", "Al", "Al", "Al", "Al", "Al", "Cu", "Cu", "Cu", "Al", "Al", "Al"], "cartesian_positions_angstrom": [[2.259, -8.643, -14.824], [-3.722, -1.538, -14.5], [-0.644, -4.567, -14.612], [-1.919, -6.803, -13.954], [-1.648, -0.124, -13.833], [0.037, -1.969, -13.837], [-4.585, -3.928, -13.886], [1.671, -6.424, -13.799], [-0.018, -8.672, -13.772], [-1.708, -2.59, -12.243], [0.01, -5.457, -12.246], [-3.024, -5.096, -12.251], [-6.081, -0.015, -12.124], [-0.229, -10.739, -12.111], [1.756, -8.254, -12.144], [-4.53, -2.446, -12.068], [-1.702, -8.466, -12.051], [0.005, -5.381, -10.34], [-1.55, -2.659, -10.29], [-3.1, -5.357, -10.324], [1.561, -8.085, -10.254], [0.0, -10.746, -10.191], [-0.016, -0.023, -10.184], [-4.658, -2.678, -10.205], [-1.551, -8.091, -10.196], [-0.011, -3.58, -9.702], [-1.558, -6.277, -9.717], [1.568, -6.272, -9.723], [-3.091, -3.577, -9.675], [-1.561, -0.896, -9.634], [0.012, -8.962, -9.627], [-3.112, -8.989, -9.623], [-4.664, -0.884, -9.611], [-0.005, -3.594, -7.793], [1.556, -6.273, -7.808], [-1.551, -6.271, -7.803], [-3.1, -3.59, -7.777], [-1.558, -0.904, -7.736], [0.008, -8.962, -7.738], [-3.109, -8.968, -7.736], [-4.659, -0.897, -7.726], [0.001, -5.382, -7.192], [-3.103, -5.381, -7.19], [-4.66, -2.699, -7.178], [-1.55, -2.697, -7.169], [-1.552, -8.061, -7.175], [1.556, -8.057, -7.164], [-3.104, 0.001, -7.15], [-0.005, -0.003, -7.151], [-1.552, -8.063, -5.275], [-3.105, -5.381, -5.286], [-4.659, -2.696, -5.277], [1.554, -8.061, -5.269], [0.001, -5.381, -5.288], [-1.552, -2.695, -5.272], [-3.106, 0.002, -5.258], [-0.001, 0.001, -5.258], [-3.105, -8.962, -4.678], [1.554, -6.273, -4.679], [0.001, -3.59, -4.68], [0.0, -8.962, -4.678], [-1.552, -6.274, -4.682], [-3.106, -3.59, -4.681], [-4.659, -0.9, -4.678], [-1.553, -0.899, -4.675], [-3.106, -8.966, -2.781], [1.553, -6.276, -2.781], [0.0, -3.586, -2.781], [0.0, -8.966, -2.781], [-1.553, -6.276, -2.781], [-3.106, -3.586, -2.781], [-4.659, -0.897, -2.781], [-1.553, -0.897, -2.781], [-1.553, -8.069, -2.193], [-3.106, -5.38, -2.193], [-4.659, -2.69, -2.193], [1.553, -8.069, -2.193], [0.0, -5.38, -2.193], [-1.553, -2.69, -2.193], [-3.106, 0.0, -2.193], [0.0, 0.0, -2.193], [-1.553, -8.069, -0.294], [-3.106, -5.38, -0.294], [-4.659, -2.69, -0.294], [1.553, -8.069, -0.294], [0.0, -5.38, -0.294], [-1.553, -2.69, -0.294], [-3.106, 0.0, -0.294], [0.0, 0.0, -0.294], [-3.106, -8.966, 0.294], [1.553, -6.276, 0.294], [0.0, -3.586, 0.294], [0.0, -8.966, 0.294], [-1.553, -6.276, 0.294], [-3.106, -3.586, 0.294], [-4.659, -0.897, 0.294], [-1.553, -0.897, 0.294], [-3.106, -8.966, 2.193], [1.553, -6.276, 2.193], [0.0, -3.586, 2.193], [0.0, -8.966, 2.193], [-1.553, -6.276, 2.193], [-3.106, -3.586, 2.193], [-4.659, -0.897, 2.193], [-1.553, -0.897, 2.193], [-1.553, -8.069, 2.781], [-3.106, -5.38, 2.781], [-4.659, -2.69, 2.781], [1.553, -8.069, 2.781], [0.0, -5.38, 2.781], [-1.553, -2.69, 2.781], [-3.106, 0.0, 2.781], [0.0, 0.0, 2.781], [-1.553, -8.069, 4.681], [-3.108, -5.372, 4.674], [-4.657, -2.685, 4.681], [1.555, -8.066, 4.674], [-0.002, -5.373, 4.679], [-1.554, -2.687, 4.68], [-3.104, -0.001, 4.679], [-0.002, -0.002, 4.684], [-3.109, -8.969, 5.269], [1.553, -6.271, 5.262], [0.0, -3.577, 5.277], [0.005, -8.969, 5.263], [-1.558, -6.27, 5.263], [-3.106, -3.582, 5.28], [-4.656, -0.894, 5.281], [-1.556, -0.9, 5.285], [1.55, -6.269, 7.153], [-1.565, -6.27, 7.158], [0.011, -8.966, 7.156], [-3.11, -8.972, 7.168], [0.003, -3.572, 7.176], [-3.106, -3.582, 7.179], [-4.651, -0.886, 7.184], [-1.56, -0.903, 7.192], [-1.545, -8.072, 7.712], [-0.004, -5.373, 7.734], [1.552, -8.054, 7.75], [-3.12, -5.371, 7.771], [-0.003, -0.009, 7.77], [-4.652, -2.679, 7.785], [-1.556, -2.698, 7.8], [0.004, -10.745, 7.791], [-1.531, -8.084, 9.599], [-0.022, -5.385, 9.617], [1.565, -8.034, 9.65], [-3.13, -5.377, 9.672], [-0.013, -0.009, 9.676], [-4.651, -2.664, 9.684], [-1.551, -2.713, 9.713], [0.007, -10.715, 9.711], [-1.574, -6.292, 10.192], [-3.088, -8.956, 10.201], [0.028, -3.61, 10.286], [0.026, -8.908, 10.302], [1.52, -6.239, 10.323], [-4.662, -0.88, 10.328], [-1.564, -0.917, 10.322], [-3.134, -3.595, 10.393], [-1.746, -7.8, 12.344], [1.209, -4.373, 12.47], [0.631, -7.22, 12.71], [-3.184, -1.396, 12.721], [-0.944, -5.358, 12.73], [2.369, -8.968, 12.74], [-5.38, -0.24, 12.811], [-2.697, -3.753, 12.938], [-0.391, -2.466, 13.054], [-3.459, -6.136, 13.192], [-0.224, -9.515, 13.324], [-1.237, -0.153, 14.502], [-4.539, -3.466, 14.709], [-1.304, -7.192, 14.726], [0.736, -5.761, 14.795], [-2.36, -9.437, 14.803], [-2.293, -2.312, 14.874], [1.7, -8.028, 15.21], [-4.414, -0.863, 15.246], [-1.371, -4.486, 15.324], [-0.264, -9.37, 16.431], [-0.214, -2.221, 16.476], [-3.379, -5.779, 16.481], [-2.402, -8.029, 16.801], [-2.364, -0.877, 16.765], [0.762, -4.444, 16.89], [2.822, -10.262, 17.138], [-3.337, -3.103, 17.237], [-0.265, -6.646, 17.186], [1.754, -7.966, 18.344], [-4.494, -0.808, 18.38], [-1.293, -4.394, 18.472], [-2.316, -6.601, 18.755], [0.731, -10.212, 18.652], [0.766, -3.0, 18.848], [-1.312, -8.813, 19.055], [-1.466, -1.749, 19.056], [-4.364, -5.22, 19.134], [-0.165, -6.527, 20.324], [2.791, -10.147, 20.116], [-3.474, -3.0, 20.587], [-2.28, -5.238, 20.778], [0.751, -8.781, 20.62], [-5.486, -1.538, 20.858], [-3.426, -7.475, 20.897], [-3.512, -0.107, 20.85], [-0.181, -3.857, 21.107]]}}, {"contact_face": "(110)", "contact_strains_percent": [-2.9, -4.8], "area_angstrom2": 75.2, "formula": "Al125Cu25N81", "electron_barrier_eV": 2.46, "hole_barrier_eV": 3.15, "interface_energy_J_per_m2": 1.51, "rough_electron_barrier_at_the_opposite_face_eV": 1.9, "k_mesh": [4, 4, 1], "largest_force_eV_per_angstrom": 0.069, "relaxation_settled": true, "thickest_mixed_layer_angstrom": 0.0, "contact_atoms": 69, "contact_atoms_over_3.6_angstrom_from_the_semiconductors": 47, "structure_from_the_learned_potential": {"lattice_angstrom": [[9.318, 0.0, 0.0], [-4.659, 8.069, 0.0], [2.193, 3.966, 35.408]], "species": ["Al", "Al", "Al", "Al", "Cu", "Cu", "Cu", "Cu", "Cu", "Cu", "Cu", "Cu", "Al", "Al", "Al", "Al", "Al", "Al", "Al", "Al", "Al", "N", "N", "N", "N", "N", "N", "N", "N", "N", "Al", "Al", "Al", "Al", "Al", "Al", "Al", "Al", "Al", "N", "N", "N", "N", "N", "N", "N", "N", "N", "Al", "Al", "Al", "Al", "Al", "Al", "Al", "Al", "Al", "N", "N", "N", "N", "N", "N", "N", "N", "N", "Al", "Al", "Al", "Al", "Al", "Al", "Al", "Al", "Al", "N", "N", "N", "N", "N", "N", "N", "N", "N", "Al", "Al", "Al", "Al", "Al", "Al", "Al", "Al", "Al", "N", "N", "N", "N", "N", "N", "N", "N", "N", "Al", "Al", "Al", "Al", "Al", "Al", "Al", "Al", "Al", "N", "N", "N", "N", "N", "N", "N", "N", "N", "Al", "Al", "Al", "Al", "Al", "Al", "Al", "Al", "Al", "N", "N", "N", "N", "N", "N", "N", "N", "N", "Al", "Al", "Al", "Al", "Al", "Al", "Al", "Al", "Al", "N", "N", "N", "N", "N", "N", "N", "N", "N", "Al", "Al", "Al", "Al", "Al", "Al", "Al", "Al", "Al", "N", "N", "N", "N", "N", "N", "N", "N", "N", "Al", "Al", "Al", "Al", "Al", "Al", "Al", "Al", "Al", "Al", "Cu", "Cu", "Cu", "Cu", "Al", "Cu", "Al", "Cu", "Cu", "Cu", "Cu", "Al", "Al", "Al", "Al", "Al", "Al", "Al", "Al", "Al", "Al", "Al", "Al", "Al", "Al", "Al", "Al", "Cu", "Cu", "Cu", "Cu", "Cu", "Cu", "Cu", "Cu", "Al", "Al", "Al", "Al", "Al", "Al", "Al", "Al", "Al", "Al", "Al", "Al"], "cartesian_positions_angstrom": [[1.746, 5.494, -14.73], [4.075, 1.458, -14.738], [-0.572, 1.475, -14.571], [-2.199, 5.938, -14.584], [5.83, 3.814, -13.905], [4.652, 5.817, -13.895], [1.777, 1.187, -13.816], [0.384, 3.633, -13.804], [6.371, 1.51, -13.772], [2.95, 7.458, -13.778], [3.108, 3.588, -13.755], [0.136, 7.258, -13.865], [-4.411, 7.873, -12.316], [-1.59, 2.998, -12.316], [-1.614, 7.879, -12.218], [-0.196, 5.422, -12.221], [4.685, 2.585, -12.186], [3.014, 5.451, -12.183], [-3.003, 5.43, -12.083], [1.655, 2.731, -12.066], [1.442, 7.996, -12.044], [-4.647, 8.065, -10.372], [-1.548, 2.699, -10.373], [-1.545, 8.061, -10.285], [-0.001, 5.387, -10.286], [3.096, 5.384, -10.301], [4.661, 2.677, -10.302], [1.567, 2.694, -10.231], [6.19, 5.365, -10.204], [6.208, -0.004, -10.208], [-0.014, 1.782, -9.712], [-3.11, 7.177, -9.658], [-1.55, 4.475, -9.658], [3.131, 7.18, -9.672], [6.233, 1.809, -9.673], [4.642, 4.472, -9.656], [3.12, 1.77, -9.646], [1.541, 4.501, -9.647], [-0.015, 7.162, -9.626], [-0.009, 1.787, -7.824], [-3.108, 7.179, -7.787], [-1.548, 4.476, -7.787], [3.118, 7.172, -7.798], [6.219, 1.802, -7.799], [4.646, 4.474, -7.786], [3.111, 1.787, -7.782], [1.552, 4.488, -7.782], [-0.004, 7.168, -7.766], [1.548, 2.686, -7.178], [6.208, 5.377, -7.175], [6.217, 0.002, -7.173], [0.001, 0.004, -7.163], [-1.548, 2.688, -7.163], [3.105, 5.381, -7.158], [4.661, 2.687, -7.158], [-1.556, 8.067, -7.15], [-0.003, 5.375, -7.151], [-0.0, 0.002, -5.283], [-1.551, 2.687, -5.283], [-3.107, 5.378, -5.289], [3.104, -0.001, -5.275], [1.55, 2.687, -5.292], [-0.001, 5.378, -5.275], [6.214, 0.0, -5.289], [4.66, 2.688, -5.28], [3.105, 5.38, -5.28], [3.105, 7.174, -4.67], [6.213, 1.791, -4.67], [4.659, 4.483, -4.67], [-3.107, 7.17, -4.67], [0.001, 1.793, -4.668], [-1.555, 4.482, -4.67], [0.001, 7.173, -4.67], [3.104, 1.793, -4.67], [1.552, 4.48, -4.67], [3.106, 7.173, -2.781], [6.212, 1.793, -2.781], [4.659, 4.483, -2.781], [-3.106, 7.173, -2.781], [0.0, 1.793, -2.781], [-1.553, 4.483, -2.781], [0.0, 7.173, -2.781], [3.106, 1.793, -2.781], [1.553, 4.483, -2.781], [0.0, 0.0, -2.193], [-1.553, 2.69, -2.193], [-3.106, 5.38, -2.193], [3.106, 0.0, -2.193], [1.553, 2.69, -2.193], [0.0, 5.38, -2.193], [6.212, 0.0, -2.193], [4.659, 2.69, -2.193], [3.106, 5.38, -2.193], [0.0, 0.0, -0.294], [-1.553, 2.69, -0.294], [-3.106, 5.38, -0.294], [3.106, 0.0, -0.294], [1.553, 2.69, -0.294], [0.0, 5.38, -0.294], [6.212, 0.0, -0.294], [4.659, 2.69, -0.294], [3.106, 5.38, -0.294], [3.106, 7.173, 0.294], [6.212, 1.793, 0.294], [4.659, 4.483, 0.294], [-3.106, 7.173, 0.294], [0.0, 1.793, 0.294], [-1.553, 4.483, 0.294], [0.0, 7.173, 0.294], [3.106, 1.793, 0.294], [1.553, 4.483, 0.294], [3.106, 7.173, 2.193], [6.212, 1.793, 2.193], [4.659, 4.483, 2.193], [-3.106, 7.173, 2.193], [0.0, 1.793, 2.193], [-1.553, 4.483, 2.193], [0.0, 7.173, 2.193], [3.106, 1.793, 2.193], [1.553, 4.483, 2.193], [0.0, 0.0, 2.781], [-1.553, 2.69, 2.781], [-3.106, 5.38, 2.781], [3.106, 0.0, 2.781], [1.553, 2.69, 2.781], [0.0, 5.38, 2.781], [6.212, 0.0, 2.781], [4.659, 2.69, 2.781], [3.106, 5.38, 2.781], [-0.003, -0.0, 4.695], [-1.555, 2.687, 4.694], [-3.108, 5.381, 4.692], [3.103, -0.002, 4.688], [1.55, 2.688, 4.692], [-0.002, 5.378, 4.692], [6.215, 0.004, 4.684], [4.664, 2.692, 4.688], [3.109, 5.383, 4.692], [3.1, 7.177, 5.271], [6.211, 1.79, 5.274], [4.659, 4.483, 5.267], [-3.11, 7.172, 5.263], [-0.005, 1.791, 5.266], [-1.559, 4.479, 5.258], [0.007, 7.18, 5.248], [3.112, 1.795, 5.247], [1.557, 4.485, 5.251], [3.119, 1.796, 7.15], [0.013, 7.185, 7.152], [1.56, 4.486, 7.165], [-1.562, 4.478, 7.181], [-3.112, 7.173, 7.19], [4.66, 4.486, 7.193], [-0.004, 1.791, 7.195], [3.095, 7.18, 7.194], [6.211, 1.787, 7.198], [-0.0, 5.395, 7.679], [1.572, 2.686, 7.692], [3.121, 0.005, 7.697], [3.107, 5.388, 7.742], [6.21, 5.38, 7.741], [4.659, 2.688, 7.753], [4.645, 8.064, 7.753], [7.754, 2.686, 7.753], [6.204, 0.0, 7.792], [-0.0, 5.402, 9.577], [1.601, 2.685, 9.604], [3.13, 0.007, 9.598], [3.098, 5.381, 9.678], [4.65, 2.694, 9.682], [4.644, 8.058, 9.704], [7.758, 2.692, 9.703], [-3.102, 5.388, 9.721], [1.527, 8.064, 9.756], [1.518, 4.464, 10.136], [0.055, 1.82, 10.184], [-3.078, 7.235, 10.197], [-1.493, 4.484, 10.209], [4.633, 4.475, 10.278], [3.11, 1.766, 10.27], [-0.038, 7.154, 10.299], [3.086, 7.166, 10.367], [6.19, 1.804, 10.36], [-2.989, 5.467, 12.326], [-1.839, 7.482, 12.508], [0.532, 3.468, 12.612], [-0.654, 5.477, 12.559], [1.665, 1.419, 12.618], [1.701, 5.507, 12.652], [5.222, 3.448, 12.668], [-0.67, 1.415, 12.686], [4.022, 1.427, 12.669], [4.043, 5.456, 12.793], [6.356, 1.44, 12.897], [2.866, 7.469, 12.958], [2.879, 3.364, 13.576], [0.408, 7.527, 13.628], [-1.79, 3.536, 13.657], [-4.058, 7.455, 13.703], [2.826, 0.734, 14.952], [-1.784, 6.153, 14.969], [0.498, 4.797, 15.002], [0.564, 2.131, 15.004], [5.227, 4.818, 14.984], [5.142, 2.097, 14.971], [2.84, 6.096, 15.076], [7.566, 0.761, 15.076], [-1.789, 3.464, 16.327], [-4.115, 7.479, 16.373], [2.845, 3.45, 16.304], [0.512, 7.457, 16.331], [-0.642, 5.458, 17.209], [1.704, 1.434, 17.229], [4.013, 5.472, 17.225], [6.345, 1.414, 17.11], [0.524, 3.448, 17.207], [-1.796, 7.491, 17.239], [5.175, 3.457, 17.09], [2.857, 7.466, 17.249], [1.679, 5.454, 18.115], [4.05, 1.454, 18.066], [-2.972, 5.465, 18.015], [-0.638, 1.429, 18.028], [-0.679, 4.094, 19.48], [1.752, 0.125, 19.451], [4.009, 4.102, 19.316], [6.311, 0.092, 19.344], [-0.589, 6.771, 19.359], [1.693, 2.842, 19.365], [4.022, 6.821, 19.538], [6.406, 2.812, 19.136]]}, "structure_relaxed_in_r2scan": {"lattice_angstrom": [[9.318, 0.0, 0.0], [-4.659, 8.069, 0.0], [2.117, 3.999, 35.508]], "species": ["Al", "Al", "Al", "Al", "Cu", "Cu", "Cu", "Cu", "Cu", "Cu", "Cu", "Cu", "Al", "Al", "Al", "Al", "Al", "Al", "Al", "Al", "Al", "N", "N", "N", "N", "N", "N", "N", "N", "N", "Al", "Al", "Al", "Al", "Al", "Al", "Al", "Al", "Al", "N", "N", "N", "N", "N", "N", "N", "N", "N", "Al", "Al", "Al", "Al", "Al", "Al", "Al", "Al", "Al", "N", "N", "N", "N", "N", "N", "N", "N", "N", "Al", "Al", "Al", "Al", "Al", "Al", "Al", "Al", "Al", "N", "N", "N", "N", "N", "N", "N", "N", "N", "Al", "Al", "Al", "Al", "Al", "Al", "Al", "Al", "Al", "N", "N", "N", "N", "N", "N", "N", "N", "N", "Al", "Al", "Al", "Al", "Al", "Al", "Al", "Al", "Al", "N", "N", "N", "N", "N", "N", "N", "N", "N", "Al", "Al", "Al", "Al", "Al", "Al", "Al", "Al", "Al", "N", "N", "N", "N", "N", "N", "N", "N", "N", "Al", "Al", "Al", "Al", "Al", "Al", "Al", "Al", "Al", "N", "N", "N", "N", "N", "N", "N", "N", "N", "Al", "Al", "Al", "Al", "Al", "Al", "Al", "Al", "Al", "N", "N", "N", "N", "N", "N", "N", "N", "N", "Al", "Al", "Al", "Al", "Al", "Al", "Al", "Al", "Al", "Al", "Cu", "Cu", "Cu", "Cu", "Al", "Cu", "Al", "Cu", "Cu", "Cu", "Cu", "Al", "Al", "Al", "Al", "Al", "Al", "Al", "Al", "Al", "Al", "Al", "Al", "Al", "Al", "Al", "Al", "Cu", "Cu", "Cu", "Cu", "Cu", "Cu", "Cu", "Cu", "Al", "Al", "Al", "Al", "Al", "Al", "Al", "Al", "Al", "Al", "Al", "Al"], "cartesian_positions_angstrom": [[1.817, 5.512, -14.793], [4.132, 1.517, -14.801], [-0.542, 1.509, -14.52], [-2.5, 5.719, -14.897], [5.699, 3.736, -13.852], [4.552, 5.762, -13.852], [1.839, 1.26, -13.816], [0.491, 3.649, -13.778], [6.394, 1.492, -13.751], [2.946, 7.482, -13.747], [3.129, 3.601, -13.73], [0.173, 7.278, -13.889], [-4.355, 7.844, -12.335], [-1.595, 3.076, -12.343], [-1.575, 7.925, -12.162], [-0.181, 5.437, -12.181], [4.615, 2.446, -12.136], [2.899, 5.467, -12.149], [-2.947, 5.469, -12.125], [1.743, 2.748, -12.008], [1.401, 7.993, -12.0], [-4.641, 8.066, -10.369], [-1.546, 2.707, -10.373], [-1.544, 8.06, -10.209], [-0.002, 5.395, -10.228], [3.091, 5.386, -10.259], [4.667, 2.678, -10.243], [1.566, 2.692, -10.176], [6.188, 5.37, -10.206], [6.208, -0.004, -10.154], [-0.022, 1.782, -9.728], [-3.112, 7.172, -9.672], [-1.557, 4.48, -9.681], [3.14, 7.183, -9.68], [6.242, 1.818, -9.676], [4.646, 4.477, -9.673], [3.126, 1.77, -9.626], [1.537, 4.506, -9.634], [-0.014, 7.164, -9.601], [-0.011, 1.786, -7.806], [-3.113, 7.179, -7.765], [-1.552, 4.476, -7.771], [3.122, 7.175, -7.776], [6.224, 1.806, -7.772], [4.647, 4.478, -7.769], [3.111, 1.79, -7.742], [1.551, 4.49, -7.748], [-0.002, 7.17, -7.721], [1.545, 2.686, -7.184], [6.206, 5.377, -7.187], [6.222, 0.006, -7.18], [0.001, 0.005, -7.169], [-1.546, 2.69, -7.17], [3.109, 5.384, -7.166], [4.665, 2.692, -7.166], [-1.56, 8.066, -7.156], [-0.007, 5.374, -7.156], [0.001, 0.004, -5.272], [-1.55, 2.69, -5.273], [-3.107, 5.378, -5.28], [3.102, -0.0, -5.262], [1.549, 2.688, -5.28], [-0.002, 5.377, -5.263], [6.216, 0.002, -5.277], [4.662, 2.69, -5.27], [3.105, 5.382, -5.27], [3.107, 7.176, -4.678], [6.214, 1.793, -4.679], [4.659, 4.484, -4.68], [-3.108, 7.17, -4.679], [0.001, 1.795, -4.676], [-1.555, 4.483, -4.679], [0.001, 7.174, -4.682], [3.105, 1.795, -4.681], [1.552, 4.481, -4.68], [3.106, 7.173, -2.781], [6.212, 1.793, -2.781], [4.659, 4.483, -2.781], [-3.106, 7.173, -2.781], [0.0, 1.793, -2.781], [-1.553, 4.483, -2.781], [0.0, 7.173, -2.781], [3.106, 1.793, -2.781], [1.553, 4.483, -2.781], [0.0, 0.0, -2.193], [-1.553, 2.69, -2.193], [-3.106, 5.38, -2.193], [3.106, 0.0, -2.193], [1.553, 2.69, -2.193], [0.0, 5.38, -2.193], [6.212, 0.0, -2.193], [4.659, 2.69, -2.193], [3.106, 5.38, -2.193], [0.0, 0.0, -0.294], [-1.553, 2.69, -0.294], [-3.106, 5.38, -0.294], [3.106, 0.0, -0.294], [1.553, 2.69, -0.294], [0.0, 5.38, -0.294], [6.212, 0.0, -0.294], [4.659, 2.69, -0.294], [3.106, 5.38, -0.294], [3.106, 7.173, 0.294], [6.212, 1.793, 0.294], [4.659, 4.483, 0.294], [-3.106, 7.173, 0.294], [0.0, 1.793, 0.294], [-1.553, 4.483, 0.294], [0.0, 7.173, 0.294], [3.106, 1.793, 0.294], [1.553, 4.483, 0.294], [3.106, 7.173, 2.193], [6.212, 1.793, 2.193], [4.659, 4.483, 2.193], [-3.106, 7.173, 2.193], [0.0, 1.793, 2.193], [-1.553, 4.483, 2.193], [0.0, 7.173, 2.193], [3.106, 1.793, 2.193], [1.553, 4.483, 2.193], [0.0, 0.0, 2.781], [-1.553, 2.69, 2.781], [-3.106, 5.38, 2.781], [3.106, 0.0, 2.781], [1.553, 2.69, 2.781], [0.0, 5.38, 2.781], [6.212, 0.0, 2.781], [4.659, 2.69, 2.781], [3.106, 5.38, 2.781], [-0.002, -0.002, 4.683], [-1.554, 2.686, 4.682], [-3.107, 5.378, 4.678], [3.105, -0.003, 4.676], [1.551, 2.687, 4.681], [-0.0, 5.377, 4.68], [6.217, 0.002, 4.675], [4.667, 2.69, 4.678], [3.111, 5.382, 4.681], [3.103, 7.174, 5.284], [6.214, 1.788, 5.286], [4.662, 4.482, 5.279], [-3.109, 7.169, 5.27], [-0.004, 1.788, 5.278], [-1.557, 4.478, 5.268], [0.008, 7.177, 5.259], [3.114, 1.793, 5.257], [1.559, 4.484, 5.262], [3.122, 1.792, 7.142], [0.014, 7.18, 7.146], [1.563, 4.484, 7.158], [-1.559, 4.475, 7.168], [-3.11, 7.168, 7.172], [4.665, 4.483, 7.183], [-0.004, 1.786, 7.187], [3.099, 7.173, 7.191], [6.212, 1.782, 7.191], [0.0, 5.389, 7.708], [1.574, 2.683, 7.716], [3.118, -0.0, 7.72], [3.112, 5.38, 7.776], [6.216, 5.378, 7.774], [4.662, 2.685, 7.783], [4.653, 8.056, 7.782], [7.754, 2.686, 7.785], [6.206, -0.005, 7.818], [0.006, 5.393, 9.585], [1.598, 2.682, 9.602], [3.126, 0.002, 9.596], [3.109, 5.372, 9.688], [4.654, 2.69, 9.683], [4.657, 8.053, 9.7], [7.762, 2.693, 9.7], [-3.089, 5.387, 9.701], [1.529, 8.055, 9.744], [1.521, 4.458, 10.174], [0.057, 1.816, 10.206], [-3.062, 7.224, 10.26], [-1.488, 4.489, 10.269], [4.659, 4.471, 10.323], [3.11, 1.757, 10.301], [-0.046, 7.151, 10.308], [3.094, 7.163, 10.389], [6.19, 1.796, 10.406], [-2.98, 5.475, 12.386], [-1.842, 7.482, 12.612], [0.553, 3.478, 12.626], [-0.651, 5.483, 12.645], [1.684, 1.422, 12.649], [1.716, 5.51, 12.632], [5.23, 3.475, 12.739], [-0.652, 1.426, 12.669], [4.038, 1.438, 12.623], [4.054, 5.474, 12.859], [6.372, 1.472, 12.902], [2.876, 7.483, 12.958], [2.897, 3.37, 13.652], [0.447, 7.549, 13.689], [-1.777, 3.521, 13.734], [-4.073, 7.486, 13.805], [2.86, 0.762, 14.975], [-1.793, 6.147, 15.016], [0.513, 4.793, 15.036], [0.545, 2.11, 15.053], [5.208, 4.826, 15.034], [5.157, 2.109, 14.984], [2.826, 6.133, 15.109], [7.54, 0.797, 15.104], [-1.795, 3.469, 16.396], [-4.143, 7.508, 16.448], [2.825, 3.472, 16.318], [0.505, 7.475, 16.359], [-0.648, 5.477, 17.3], [1.688, 1.453, 17.27], [3.977, 5.48, 17.263], [6.345, 1.434, 17.171], [0.527, 3.475, 17.273], [-1.806, 7.499, 17.264], [5.166, 3.478, 17.137], [2.825, 7.474, 17.309], [1.656, 5.474, 18.264], [4.035, 1.46, 17.982], [-3.004, 5.493, 18.088], [-0.646, 1.445, 18.085], [-0.739, 4.12, 19.558], [1.706, 0.145, 19.518], [3.982, 4.156, 19.406], [6.317, 0.078, 19.436], [-0.637, 6.823, 19.485], [1.659, 2.855, 19.469], [4.009, 6.852, 19.6], [6.316, 2.792, 19.258]]}}], "notes_on_the_results": {"notes": ["the search could add or remove atoms at the chemical potentials given, as if from a reservoir, and the interface energy includes what that gained; had the two crystals been their only source, with pure elements left over, the same cells would give 1.53 J/m², or less if those elements reacted in turn"]}, "run_times": ["structure search with the learned potential PET-MAD, 3 runs (178 to 231 atoms): 1,057 to 2,091 s each on 16 vCPUs (AMD EPYC).", "r²SCAN relaxation in our DFT code, 3 runs (178 to 231 atoms): 129 to 239 s each on 16 vCPUs (AMD EPYC).", "r²SCAN single point in our DFT code (178 atoms): 398 s on 16 vCPUs (AMD EPYC).", "r²SCAN single point in our DFT code, 2 runs (208 to 231 atoms): 193 to 197 s each on 16 vCPUs (AMD EPYC)."]}